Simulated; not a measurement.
{"formula": "PdInTeO6", "space_group": "P4_2nm", "property": "magnetic moments under pressure", "method": {"name": "r²SCAN, from cells of slightly less and more volume with the shape and atoms relaxed, at 0 K", "program": "dft", "known_error": "In our tests of r²SCAN on three strongly magnetic metals, the net moment's fall with pressure was within 12% of the measured one in two of them, but three times too small in YFe₂, and in 29 crystals whose d ln m/d ln V was 1 or more, another meta-GGA found no magnetic order in half, and typically differed by a factor of two in the rest."}, "notes": ["The values leave out spin–orbit coupling.", "The remaining notes are on the crystal's structure and ground state.", "Without a U, r²SCAN can turn an insulating oxide or halide with moments into a metal.", "r²SCAN can give a metal moments that are too large, or that the real one lacks, and can choose the wrong order."], "caution": "Some of these results are doubtful; see the notes after them.", "values": {"log_moment_slope_with_log_volume": -0.51, "hydrostatic_bulk_modulus_GPa": 171}, "structure": {"cell": {"a": 4.741, "c": 9.567}, "sites": [["Pd", "2a", 0, 0, 0], ["In", "2a", 0, 0, 0.331], ["Te", "2a", 0, 0, 0.6648], ["O", "4c", 0.1842, 0.1842, 0.8212], ["O", "4c", 0.1908, 0.1908, 0.5113], ["O", "4c", 0.2097, 0.2097, 0.1639]], "relaxed_in": "r²SCAN", "starting_structure": "a calculated one from the Alexandria database"}, "ground_state": {"method": "r²SCAN", "program": "dft", "energy_above_hull_meV_per_atom": 66, "magnetic_order": "ferromagnetic", "kind_of_order_is_decided_in_this_method": false}, "notes_on_the_results": {"notes": ["With 2% less and more volume (steps of 0.02 in ln V), and the shape and atoms relaxed, in the same magnetic order, the pressure changes by +3.53 and −3.30 GPa, which is a bulk modulus of 171 GPa. Each 1% of volume changes a by 0.48% and c by 0.05%.", "The integral of the spin density's size, which is 0.12 μB per atom, changes by +0.99% when squeezed and by −1.03% when stretched, so d ln m/d ln V is −0.51. The net moment changes by +0.002 and −0.006 μB per formula unit.", "A small strain leads to a lower energy, so the structure may be unstable, and these results are for it with its symmetry kept.", "The remaining notes are on the crystal's structure and ground state.", "The magnetic order is undecided, since the lowest states are too close to rank with confidence."]}, "run_times": {"this_property": ["r²SCAN relaxation in a fixed cell, 7 runs (18 atoms, 432 k-points, spin-polarised): from 54 s (5 steps) to 74 s (6 steps) on 16 vCPUs (AMD EPYC), summing to 7.4 min."]}}